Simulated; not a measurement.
{"property": "core-level binding energies and their shifts (XPS)", "surface": "bare Si(100), with buckled dimers (p(2×2))", "species": "ZnMe2 (dimethylzinc), after a reaction on the surface. It is split into CH3Zn (bonded to the surface's Si) and CH3 (bonded to the surface's Si). Within the adsorbate 1 Zn–C bond opened.", "structure_from": "r²SCAN+rVV10 in our DFT code relaxed it, after a search with a learned potential. That search was for the whole adsorbate and met this product on the way, so other products may lie lower, and the barrier to it wasn't calculated. In that functional it lies at -2.85 eV from the clean slab and the free adsorbate.", "series": ["Core levels of the products of the adsorption of ZnMe2 on Si(100), changing how the surface is ended"], "slab": "The slab was cut from the bulk crystal, with 7 atomic layers and an H-capped back. The lowest 2 layers and their H are held. Here its cell has 56 Si, 22 H, Zn and 2 C in all, on 1.18 nm², which makes 0.85 of the added species per nm². The p(2×2) buckling stands in for the real face's closely related c(4×2).", "definition": "A binding energy is the energy that takes one electron out of that atom's core shell, with the other electrons relaxed and the nuclei held, as in the main line of an X-ray photoelectron spectrum (XPS). It counts from the clean face's vacuum level, with the substrate's own lines held where they are on the clean face, as spectra are aligned in practice. A measured spectrum counts from the sample's Fermi level, and so lies several eV lower, so it's the distances between the lines here, the substrate's included, that compare with one. A shift is this line less the other, so that a positive one is a higher binding energy. Its initial-state part is the change in the depth of the shell's Kohn–Sham level without a hole, and its final-state part is the rest, which is negative where the hole is better screened. Satellites, multiplets and vibrations are left out.", "method": "Plane-wave PAW DFT in VASP 6.6.1, in r²SCAN, HSE06 and PBEsol, all on that one structure, with a cutoff of 450 eV, real-space projectors, Gaussian smearing of 0.05 eV, a shifted 2×2 mesh, and the Coulomb kernel cut off across the vacuum. The PAW files are Si_GW, H, Zn and C. Each energy is the difference of two self-consistent total energies, with and without the hole (ΔSCF). The hole is spherical and has no spin, and the rest of the core is frozen. The runs have no spin. The electron leaves the slab. Our own classical correction turns the thin slab, with a hole in every cell, into a thick solid with one hole. It treats the hole as a charge in a layered dielectric (after Komsa and Pasquarello, Phys. Rev. Lett. 110, 095505, 2013), whose permittivity is the slab's own answer to a field in r²SCAN. With a hole the bands' fillings are held, with few or no empty bands, so VASP's warnings of too few bands and of their order are expected. The energy is minimised until a step gains under 3 meV, or for at most 16 steps (twice, if those still gain over 30), in PBEsol from the ground state's orbitals, and then in each other functional from the last one's. That aims at the state which grows out of the ground state, though where the hole pulls an empty level down, electrons can drift into it. HSE06 took one point of that mesh, plus r²SCAN's change from there to the whole mesh. Charges are Bader's, from critic2, and count the hole's own. They're only a rough guide to a shift, since a hole makes its atom's basin swell, and the border between two atoms of one element moves easily. So a species' gain of Bader electrons overstates what the hole draws from the slab, most of all where its atom is bonded to the surface. A bond here is a distance within about 0.4 Å of the sum of two covalent radii.", "scale": "The calculation gives only differences, so each functional is made to match one measured line of each element, which no shift depends on: Zn 2p3/2 at 1021.8 eV from the Fermi level in zinc (as given by the X-Ray Data Booklet), with HSE06 made to match r²SCAN on ZnMe2 gas instead; C 1s at 290.84 eV in CH4 gas (as given by Wang and Chong, 2025); Si 2p3/2 at 107.1 eV in SiH4 gas (our estimate from the 107.3 eV that Ozaki et al., 2016 give for Si 2p, which we take for the doublet's centre). ", "known_errors": "Our lab check was on bare and ended faces of Si, Ge, diamond and SiC, small organic molecules on Si and Ge, and bare III–V faces. r²SCAN missed 31 measured shifts between two lines of one element in one sample by 0.12 eV on average, or 25% of their mean size (HSE06 by 0.12 eV and PBEsol by 0.14 eV), and by 0.6 at most, and had the right sign in 24 of the 25 of 0.2 eV or more. It missed 6 distances between lines of unlike elements by 0.17 eV on average, or 0.06% (HSE06 by 0.16 eV and PBEsol by 0.24 eV), and by 0.3 at most. In a change of those from one species or surface to another it missed by 0.23 eV, or 25% of the changes' mean size. That met our own marks. It had no case like this one, with such a species on this sort of substrate, so these values' errors may be larger. The scale of Zn is set in a metallic crystal, and carries over to other materials less well. On such scales r²SCAN's binding energies of gases were off from measurements by -0.1 to +0.1 eV for Sn, -1.2 to -0.3 eV for Ti, -1.1 to -0.3 eV for Cr, +0.3 to +0.4 eV for Fe and +0.2 to +0.9 eV for Co (at most 0.3%), and no other element was tested. A distance between such a line and another element's has that error too, and shifts between like compounds should be surer. On the molecules by which we chose the PAW files, r²SCAN's shifts differed on average from those of all-electron PySCF, whose whole core relaxes, by 0.14 eV for Zn (6%; 3 molecules; 0.29 eV in the final-state part alone), 0.05 eV for C (1%; 10 molecules; 0.03 eV in the final-state part alone) and 0.18 eV for Si (7%; 6 molecules; 0.11 eV in the final-state part alone). In tests on a few insulators and semiconductors, a line moved by 0.03 eV on average and 0.16 at most with the holes twice as far apart, at the same coverage (21 holes, in PBEsol); by 0.03 eV on average and 0.10 at most with a thicker slab (9 holes, in PBEsol); by 0.01 eV on average and 0.08 at most with a finer k-mesh (15 holes, in PBEsol); by 0.03 eV on average and 0.13 at most with a cutoff of 600 eV and exact projectors (9 holes, in r²SCAN). No shift of a surface species from a free molecule was checked against measurements, and such a one also has the error of the face's vacuum level. The lines are for this coverage, and include the field of the species in the other cells. In three PBEsol tests outside metals, a quarter of the coverage moved a line by 0.14 to 0.37 eV, or 14 to 27% of the species' change to the vacuum level. A line also depends on its structure: bonds 0.02 Å shorter moved one molecule's Hf 4f by 0.22 eV.", "substrate": {"about": "Its own lines are of a hole on one atom near the clean slab's middle, which is only 4 Å under its outermost atoms, moved by their initial-state shifts to the mean of that element's atoms there.", "binding_energy_eV": {"Si 2p3/2": {"r²SCAN": 104.24, "HSE06": 104.29, "PBEsol": 104.34}}, "standard_deviation_of_those_atoms'_levels_in_r²SCAN_eV": {"Si": 0.17}, "electronic_permittivity_in_the_slab's_middle_in_r²SCAN": 12.3, "change_of_the_vacuum_level_from_the_clean_face's_in_r²SCAN_eV": -0.39}, "lines": [{"line": "Zn 2p3/2", "atom": "Zn1", "which_is": "Zn in CH3Zn, bonded to C, and to Si of the surface", "atoms_like_it_with_itself": 1, "bond_lengths_ang": {"C": [1.92], "surface Si": [2.33]}, "height_over_the_clean_face's_outermost_heavy_atom_ang": 1.9, "binding_energy_eV": {"r²SCAN": 1027.36, "HSE06": 1027.38, "PBEsol": 1027.25}, "shifts": [{"from": "free ZnMe2's Zn bonded to 2 C", "eV": {"r²SCAN": -1.32, "HSE06": -1.31, "PBEsol": -1.4}, "initial-state_part_in_r²SCAN_eV": 0.9, "final-state_part_in_r²SCAN_eV": -2.22}], "in_r²SCAN": {"bader_charge_without_and_with_the_hole_e": [0.5, 0.8], "species'_gain_of_bader_electrons_with_the_hole": 0.55, "correction_for_the_hole's_images_already_included_eV": 2.74}}, {"line": "C 1s", "atom": "C2", "which_is": "C in CH3, bonded to 3 H, and to Si of the surface", "atoms_like_it_with_itself": 1, "bond_lengths_ang": {"H": [1.09, 1.09, 1.09], "surface Si": [1.89]}, "height_over_the_clean_face's_outermost_heavy_atom_ang": 1.5, "binding_energy_eV": {"r²SCAN": 289.18, "HSE06": 289.19, "PBEsol": 289.15}, "shifts": [{"from": "free ZnMe2's C bonded to 3 H and Zn", "eV": {"r²SCAN": -0.38, "HSE06": -0.37, "PBEsol": -0.54}, "initial-state_part_in_r²SCAN_eV": 1.4, "final-state_part_in_r²SCAN_eV": -1.78}], "in_r²SCAN": {"bader_charge_without_and_with_the_hole_e": [-0.77, -1.36], "species'_gain_of_bader_electrons_with_the_hole": 0.23, "correction_for_the_hole's_images_already_included_eV": 2.72}}, {"line": "C 1s", "atom": "C3", "which_is": "C in CH3Zn, bonded to 3 H and Zn", "atoms_like_it_with_itself": 1, "bond_lengths_ang": {"H": [1.09, 1.09, 1.09], "Zn": [1.92]}, "height_over_the_clean_face's_outermost_heavy_atom_ang": 3.6, "binding_energy_eV": {"r²SCAN": 288.53, "HSE06": 288.51, "PBEsol": 288.63}, "shifts": [{"from": "free ZnMe2's C bonded to 3 H and Zn", "eV": {"r²SCAN": -1.03, "HSE06": -1.04, "PBEsol": -1.07}, "initial-state_part_in_r²SCAN_eV": 0.6, "final-state_part_in_r²SCAN_eV": -1.63}], "in_r²SCAN": {"bader_charge_without_and_with_the_hole_e": [-0.34, -1.17], "species'_gain_of_bader_electrons_with_the_hole": 0.44, "correction_for_the_hole's_images_already_included_eV": 3.15}}, {"line": "Si 2p3/2", "atom": "Si4", "which_is": "surface Si bonded to 3 Si, and to Zn of the species", "atoms_like_it_with_itself": 1, "bond_lengths_ang": {"Si": [2.36, 2.36, 2.41], "species Zn": [2.33]}, "height_over_the_clean_face's_outermost_heavy_atom_ang": -0.2, "binding_energy_eV": {"r²SCAN": 103.9, "HSE06": 103.94, "PBEsol": 104.06}, "shifts": [{"from": "the substrate's own line", "eV": {"r²SCAN": -0.35, "HSE06": -0.35, "PBEsol": -0.28}, "initial-state_part_in_r²SCAN_eV": -0.44, "final-state_part_in_r²SCAN_eV": 0.09}], "in_r²SCAN": {"bader_charge_without_and_with_the_hole_e": [-0.03, -1.29], "correction_for_the_hole's_images_already_included_eV": 2.46}}, {"line": "Si 2p3/2", "atom": "Si5", "which_is": "surface Si bonded to 3 Si, and to C of the species", "atoms_like_it_with_itself": 1, "bond_lengths_ang": {"Si": [2.37, 2.37, 2.41], "species C": [1.89]}, "height_over_the_clean_face's_outermost_heavy_atom_ang": -0.2, "binding_energy_eV": {"r²SCAN": 104.63, "HSE06": 104.69, "PBEsol": 104.69}, "shifts": [{"from": "the substrate's own line", "eV": {"r²SCAN": 0.39, "HSE06": 0.4, "PBEsol": 0.35}, "initial-state_part_in_r²SCAN_eV": 0.18, "final-state_part_in_r²SCAN_eV": 0.21}], "in_r²SCAN": {"bader_charge_without_and_with_the_hole_e": [0.84, -0.61], "correction_for_the_hole's_images_already_included_eV": 2.44}}], "agreement_of_the_functionals": {"shifts_whose_sign_they_agree_on": 5, "shifts_whose_sign_they_disagree_on": 0, "their_mean_span": "0.08 eV, or 12% of the shifts' mean size"}, "clean_face's_top_atoms'_binding_energies_in_r²SCAN_eV": ["Si bonded to 3 Si, 0.0 Å deep: 103.74", "Si bonded to 4 Si, 1.5 Å deep: 104.27", "Si bonded to 3 Si, 0.7 Å deep: 104.46"], "structure": {"about": "In Å, with z along the outward normal. The atoms with lines are numbered, and the rest of the species and the slab's nearest atoms follow.", "cell_ang": [[10.872, 0.0, 0.0], [0.0, 10.872, 0.0], [0.0, 0.0, 24.0]], "atoms": ["Zn1 0.00 0.00 0.00", "C2 2.96 -2.93 -0.35", "C3 -0.65 0.60 1.71", "Si4 0.73 -0.69 -2.11", "Si5 2.43 -2.39 -2.07", "H 3.36 -2.07 0.21", "H 3.73 -3.70 -0.40", "H 2.11 -3.33 0.21", "H -1.41 1.37 1.58", "H -1.08 -0.23 2.27", "H 0.17 1.02 2.30", "Si 1.75 1.05 -3.33", "Si -1.01 -1.71 -3.34", "Si 1.59 -4.20 -3.36", "Si 4.23 -1.56 -3.36", "Si 0.27 -2.93 -4.87", "Si 2.97 -0.23 -4.87"]}, "run_times": ["the ground state of a slab in VASP, in PBEsol and then r²SCAN, with its answer to a field (81 atoms): 608 s on 16 vCPUs (AMD EPYC).", "the ground state of a slab in VASP, in PBEsol and then r²SCAN and then HSE06 (81 atoms): 624 s on 16 vCPUs (AMD EPYC).", "a core hole of a slab in VASP, in PBEsol and then r²SCAN, 5 runs (81 atoms): 180 to 276 s each on 16 vCPUs (AMD EPYC, Intel Xeon).", "a core hole of a slab in VASP, in PBEsol and then r²SCAN and then HSE06, 5 runs (81 atoms): 254 to 410 s each on 16 vCPUs (AMD EPYC)."]}